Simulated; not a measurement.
{"series": "A molecule breaks one of a surface atom's bonds (the etchant: H₂O; the proton's relay: H₂O; the surface: β-Si₃N₄(0001) with 6.0 OH and 6.0 NH per nm²; the site: 1; the atom's end groups at first: (OH); the kind of bond: one to the solid; the earlier steps' gas: H₂O)", "what_changes": "the number of earlier steps on that atom, and where an atom has unlike bonds the one that breaks", "about": "These values are gathered from the members' own records, and the series may have further members that aren't given here. A pair of members is compared in the methods that have both. The methods disagree on it if two put it in opposite orders, each by more than any stated margin, and it's otherwise too close to tell if one is within that margin. Signs are counted likewise. A percentage is null where the mean size is within the margin. Agreement between methods doesn't show that they're right.", "quantities": [{"quantity": "the barrier from the lowest earlier minimum on the surface to the saddle, in eV"}, {"quantity": "the largest rise on the whole way from the reactants to the products, any desorption included, in eV"}, {"quantity": "the saddle's energy from the gas, in eV"}, {"quantity": "the adsorption energy, in eV", "methods_and_checks": [{"for": ["0, (*N)₂(*NH)Si(OH), bond to *N (a back bond)", "0, (*N)₂(*NH)Si(OH), bond to *NH (a back bond)", "2, (*N)Si(OH)₃, bond to *N (a back bond)"], "about": "Plane-wave PAW DFT on slabs in VASP 6.6.1, with no zero-point terms. A learned potential proposed the structures, r²SCAN+rVV10 converged them, and any other method is a single point on those. Where 17 saddles from the same search were set against experiments, mostly for small molecules on silicon and metals, r²SCAN+rVV10's energy from the gas was off by 0.38 eV on average (70% of their mean size), and too low in 16. Against seven measured activation energies of eliminations from silanes, halodisilanes and germanes in the gas, r²SCAN+rVV10 with zero-point terms was off by 0.18 eV on average (8%), and missed our mark on the changes between like reactions (0.28 eV off, or about 100% of their mean size). On those molecules ωB97M-V (7%) and CCSD(T) (5%) met our marks. The highest step of one atom's removal didn't predict the measured activation energies of eight whole etches of Si and SiO₂, and missed our mark. Three of those, all by halogens or their atoms, had a stage for which no path to a stable product was found, and the other five were off by 0.8 eV on average (about 80%). These checks, and any counts of repeated searches, are from calculations in our DFT code, another code. The quickest 26 of 28 steps that were searched afresh in both codes had the same sort of outcome, though in one a search found only a part of the path. Their r²SCAN+rVV10 barriers and other energies differed by a mean 0.018 eV (under 2%), and by at most 0.05 eV but for two reaction energies (0.13 and 0.28 eV), whose searches probably found different products. The other 2 weren't compared. RPBE has no dispersion term, so can put a state that dispersion binds, as it does a large adsorbed molecule, far too high. The methods' agreement is therefore also counted without it. A value “on a cluster” is a hybrid's on the slab, corrected to the named method on a cluster that is cut from it, and so isn't independent of that hybrid's."}, {"for": ["1, (*N)₂Si(OH)₂, bond to *N (a back bond)"], "about": "Plane-wave PAW DFT on slabs in VASP 6.6.1, with no zero-point terms. A learned potential proposed the structures, r²SCAN+rVV10 converged them, and any other method is a single point on those. Where 17 saddles from the same search were set against experiments, mostly for small molecules on silicon and metals, r²SCAN+rVV10's energy from the gas was off by 0.38 eV on average (70% of their mean size), and too low in 16. Against seven measured activation energies of eliminations from silanes, halodisilanes and germanes in the gas, r²SCAN+rVV10 with zero-point terms was off by 0.18 eV on average (8%), and missed our mark on the changes between like reactions (0.28 eV off, or about 100% of their mean size). On those molecules ωB97M-V (7%) and CCSD(T) (5%) met our marks. The highest step of one atom's removal didn't predict the measured activation energies of eight whole etches of Si and SiO₂, and missed our mark. Three of those, all by halogens or their atoms, had a stage for which no path to a stable product was found, and the other five were off by 0.8 eV on average (about 80%). These checks, and any counts of repeated searches, are from calculations in our DFT code, another code. The quickest 26 of 28 steps that were searched afresh in both codes had the same sort of outcome, though in one a search found only a part of the path. Their r²SCAN+rVV10 barriers and other energies differed by a mean 0.018 eV (under 2%), and by at most 0.05 eV but for two reaction energies (0.13 and 0.28 eV), whose searches probably found different products. The other 2 weren't compared. RPBE has no dispersion term, so can put a state that dispersion binds, as it does a large adsorbed molecule, far too high. The methods' agreement is therefore also counted without it."}], "agreement": {"margin": 0.03, "all methods but CCSD(T) on a cluster and RPBE and ωB97M-V on a cluster": {"on_each_pair's_order": {"agree": 4, "disagree": 0, "too_close_to_tell": 2}}, "all methods": {"on_each_pair's_order": {"agree": 0, "disagree": 1, "too_close_to_tell": 5}}, "HSE06-D3(BJ) against r²SCAN+rVV10": {"on_each_pair's_order": {"agree": 4, "disagree": 0, "too_close_to_tell": 2}, "mean_difference": 0.118, "mean_absolute_difference_as_percent_of_the_mean_size": 9.1}, "rev-vdW-DF2 against r²SCAN+rVV10": {"on_each_pair's_order": {"agree": 4, "disagree": 0, "too_close_to_tell": 2}, "mean_difference": 0.115, "mean_absolute_difference_as_percent_of_the_mean_size": 8.9}, "RPBE against r²SCAN+rVV10": {"on_each_pair's_order": {"agree": 0, "disagree": 1, "too_close_to_tell": 5}, "mean_difference": 0.78, "mean_absolute_difference_as_percent_of_the_mean_size": 60.6}, "CCSD(T) on a cluster against r²SCAN+rVV10": {"on_each_pair's_order": {"agree": 2, "disagree": 0, "too_close_to_tell": 1}, "mean_difference": 0.19, "mean_absolute_difference_as_percent_of_the_mean_size": 14.9}, "ωB97M-V on a cluster against r²SCAN+rVV10": {"on_each_pair's_order": {"agree": 2, "disagree": 0, "too_close_to_tell": 1}, "mean_difference": 0.143, "mean_absolute_difference_as_percent_of_the_mean_size": 11.2}}}, {"quantity": "the reaction energy, in eV", "methods_and_checks": [{"for": ["0, (*N)₂(*NH)Si(OH), bond to *N (a back bond)", "0, (*N)₂(*NH)Si(OH), bond to *NH (a back bond)", "2, (*N)Si(OH)₃, bond to *N (a back bond)"], "about": "Plane-wave PAW DFT on slabs in VASP 6.6.1, with no zero-point terms. A learned potential proposed the structures, r²SCAN+rVV10 converged them, and any other method is a single point on those. Where 17 saddles from the same search were set against experiments, mostly for small molecules on silicon and metals, r²SCAN+rVV10's energy from the gas was off by 0.38 eV on average (70% of their mean size), and too low in 16. Against seven measured activation energies of eliminations from silanes, halodisilanes and germanes in the gas, r²SCAN+rVV10 with zero-point terms was off by 0.18 eV on average (8%), and missed our mark on the changes between like reactions (0.28 eV off, or about 100% of their mean size). On those molecules ωB97M-V (7%) and CCSD(T) (5%) met our marks. The highest step of one atom's removal didn't predict the measured activation energies of eight whole etches of Si and SiO₂, and missed our mark. Three of those, all by halogens or their atoms, had a stage for which no path to a stable product was found, and the other five were off by 0.8 eV on average (about 80%). These checks, and any counts of repeated searches, are from calculations in our DFT code, another code. The quickest 26 of 28 steps that were searched afresh in both codes had the same sort of outcome, though in one a search found only a part of the path. Their r²SCAN+rVV10 barriers and other energies differed by a mean 0.018 eV (under 2%), and by at most 0.05 eV but for two reaction energies (0.13 and 0.28 eV), whose searches probably found different products. The other 2 weren't compared. RPBE has no dispersion term, so can put a state that dispersion binds, as it does a large adsorbed molecule, far too high. The methods' agreement is therefore also counted without it. A value “on a cluster” is a hybrid's on the slab, corrected to the named method on a cluster that is cut from it, and so isn't independent of that hybrid's."}, {"for": ["1, (*N)₂Si(OH)₂, bond to *N (a back bond)"], "about": "Plane-wave PAW DFT on slabs in VASP 6.6.1, with no zero-point terms. A learned potential proposed the structures, r²SCAN+rVV10 converged them, and any other method is a single point on those. Where 17 saddles from the same search were set against experiments, mostly for small molecules on silicon and metals, r²SCAN+rVV10's energy from the gas was off by 0.38 eV on average (70% of their mean size), and too low in 16. Against seven measured activation energies of eliminations from silanes, halodisilanes and germanes in the gas, r²SCAN+rVV10 with zero-point terms was off by 0.18 eV on average (8%), and missed our mark on the changes between like reactions (0.28 eV off, or about 100% of their mean size). On those molecules ωB97M-V (7%) and CCSD(T) (5%) met our marks. The highest step of one atom's removal didn't predict the measured activation energies of eight whole etches of Si and SiO₂, and missed our mark. Three of those, all by halogens or their atoms, had a stage for which no path to a stable product was found, and the other five were off by 0.8 eV on average (about 80%). These checks, and any counts of repeated searches, are from calculations in our DFT code, another code. The quickest 26 of 28 steps that were searched afresh in both codes had the same sort of outcome, though in one a search found only a part of the path. Their r²SCAN+rVV10 barriers and other energies differed by a mean 0.018 eV (under 2%), and by at most 0.05 eV but for two reaction energies (0.13 and 0.28 eV), whose searches probably found different products. The other 2 weren't compared. RPBE has no dispersion term, so can put a state that dispersion binds, as it does a large adsorbed molecule, far too high. The methods' agreement is therefore also counted without it."}], "agreement": {"margin": 0.03, "all methods but RPBE and CCSD(T) on a cluster and ωB97M-V on a cluster": {"on_each_pair's_order": {"agree": 5, "disagree": 0, "too_close_to_tell": 1}}, "all methods": {"on_each_pair's_order": {"agree": 5, "disagree": 0, "too_close_to_tell": 1}}, "HSE06-D3(BJ) against r²SCAN+rVV10": {"on_each_pair's_order": {"agree": 5, "disagree": 0, "too_close_to_tell": 1}, "mean_difference": 0.135, "mean_absolute_difference_as_percent_of_the_mean_size": 18.6}, "rev-vdW-DF2 against r²SCAN+rVV10": {"on_each_pair's_order": {"agree": 5, "disagree": 0, "too_close_to_tell": 1}, "mean_difference": 0.0875, "mean_absolute_difference_as_percent_of_the_mean_size": 12.0}, "RPBE against r²SCAN+rVV10": {"on_each_pair's_order": {"agree": 5, "disagree": 0, "too_close_to_tell": 1}, "mean_difference": 0.15, "mean_absolute_difference_as_percent_of_the_mean_size": 68.7}}}]}